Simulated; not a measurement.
{"formula": "La3Ag4Ga4", "space_group": "Immm", "property": "optical response and colour of a metal", "method": {"name": "r²SCAN", "program": "dft", "known_error": "In our tests on 21 metals, its reflectance near 633 nm missed the measured one by 4 percentage points in the median, but by 19 to 28 in copper, TiN and AuAl₂, and in an earlier test by 38 in VN."}, "notes": ["The spectrum is that of independent particles, without local fields or spin–orbit coupling. The free electrons' damping isn't calculated, but taken as 0.1 eV. The transitions between bands are smeared by 0.1 eV, and their lifetimes, which would smooth peaks and dips, are left out.", "A reflectance is a flat surface's at normal incidence, and the colour is that of its mirror reflection in daylight. They and ε are means over polarisations. The film is free-standing and has that mean ε, and the sunlight is AM1.5G. The sphere is far smaller than the wavelength, and a value for a range is a mean over photon energy.", "r²SCAN puts the filled d bands of Ag too high, so any transitions from them begin too low, in a true metal by some tenths of an eV. r²SCAN misplaces the f levels of La, so the transitions from or to them are unreliable.", "The lowest plasmon is taken as the first energy at which ε₁ rises through zero with an ε₂ under 2, or under 5 if that zero is sharp. The strongest peak of energy loss can lie far higher. Over 8 eV ε₁ often grazes zero, so the plasmon can be many eV wide, and another zero could have counted. Its energy hasn't been tested against measurement."], "values": {"unscreened_plasma_energy_of_free_electrons_eV": 3.74, "least_unscreened_plasma_energy_over_polarisations_eV": 2.93, "polarisation_of_plasmon_and_onset": "along a", "lowest_plasmon_eV": 11.84, "interband_onset_eV": null, "reflectance_percent": {"450 nm": 43, "550 nm": 50, "633 nm": 50, "650 nm": 50}, "permittivity_at_633_nm": {"ε1": -2.0, "ε2": 13}, "interband_ε2": {"0.5 eV": 91, "0.75 eV": 44, "1 eV": 29, "1.25 eV": 20, "1.5 eV": 14, "2 eV": 13, "3 eV": 7.8, "5 eV": 7.8}, "plasmonic_quality_−ε1/ε2_at_633_nm": 0.15, "colour_CIELAB": {"L*": 76, "a*": -2, "b*": 7, "C*": 7}, "sunlight_absorbed_by_an_opaque_piece_percent": 41, "daylight_through_a_10_nm_film_percent": 35, "width_of_hyperbolic_range_eV": 0.0, "absorption_of_a_small_sphere_in_water_um2_per_um3": {"400 to 700 nm": 25, "700 to 1350 nm": 7.4}, "mean_interband_ε2_from_800_to_2500_nm": 34}, "structure": {"cell": {"a": 4.052, "b": 4.587, "c": 27.16}, "sites": [["La", "2a", 0, 0, 0], ["La", "4j", 0.5, 0, 0.3525], ["Ag", "4i", 0, 0, 0.2537], ["Ag", "4j", 0.5, 0, 0.0953], ["Ga", "4i", 0, 0, 0.4522], ["Ga", "4j", 0.5, 0, 0.1919]], "relaxed_in": "r²SCAN", "starting_structure": "a calculated one from the Alexandria database"}, "ground_state": {"method": "r²SCAN", "program": "dft", "energy_above_hull_meV_per_atom": 74, "magnetic_order": "none"}, "notes_on_the_results": {"notes": ["The free electrons' plasma energy is 3.74 eV (4.7 along a, 3.4 along b and 2.9 along c). The plasmon is given for light polarised along a, where the crystal conducts best. That polarisation's ε₁ first rises through zero at 3.01 eV, but with an ε₂ of 8.5 that is too damped to count as a plasmon. The lowest zero that is sharp, or has little loss, is the plasmon at 11.84 eV.", "For light polarised along a, the ε₂ of the transitions between bands is already over 1 at 0.3 eV, the lowest energy that is looked at, so no onset is given. A clear window, in which it stays under 1 just above the plasmon, is looked for only where the plasmon lies under 5 eV.", "At 633 nm, depending on the polarisation, it reflects 48% along a, 52% along b and 50% along c, a contrast of 4 points.", "The absorption of a small sphere of it in water has no strong, clear peak between 0.5 and 5 eV, but rises to 66 μm² per μm³ by 5 eV. The sphere's plasmon needs ε₁ near −3.5 and a small ε₂.", "From 3.49 eV to 4.63 eV, ε₁ is negative for one polarisation and positive for another, and that is the widest of several such stretches. But to count as hyperbolic it has to be larger in size than ε₂ in both, and no such range is 0.05 eV wide. Within that stretch it comes nearest at 3.80 eV, where ε is −2.3 + 9.0i along a, 0.96 + 9.7i along b and 1.6 + 8.1i along c."]}, "run_times": {"this_property": ["r²SCAN single point with independent-particle optics (11 atoms, 256 k-points, 128-point k-mesh for the optics, 191 bands, k·p interpolation between the k-points): 3.5 min on 4 vCPUs (Intel Xeon)."]}}